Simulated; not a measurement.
{"formula": "TiRuRhPt", "space_group": "Pmmm", "property": "Mössbauer parameters", "of": {"nucleus": "99Ru"}, "method": {"name": "r²SCAN", "program": "dft", "known_error": "In our tests its isomer shifts missed 11 measured ones by 0.06 mm/s on average, of a range of 1.9."}, "notes": ["The parameters are for atoms at rest. Velocities are for the γ ray of 89.4 keV. The coupling is eQVzz, for the excited level's tabulated quadrupole moment Q of +231 mb (Stone, IAEA, INDC(NDS)-0833, 2021).", "The isomer shift is against Ru metal, from the density at the nucleus by a straight line that is fitted to the measured shifts of 11 sites. Four of those are complex ions, which we calculated in salts of our own choice. We haven't compared this nucleus's calculated couplings with measured ones.", "Spin–orbit coupling is left out, which can move the gradients at and beside Pt. In our tests it moved some heavy elements' by next to nothing, and Bi's in Bi₂Se₃ by over half.", "Where the asymmetry is near 1, the signs and Vzz's axis say little."], "values": {"sites": {"Ru": {"isomer_shift_mm_per_s": -0.13, "quadrupole_coupling_mm_per_s": -0.18, "Vzz_1e21_V_per_m2": -2.34, "asymmetry": 0.92, "Vzz_axis": "along c"}}}, "structure": {"cell": {"a": 3.813, "b": 3.829, "c": 3.905}, "sites": [["Ti", "1a", 0, 0, 0], ["Ru", "1f", 0.5, 0.5, 0], ["Rh", "1d", 0.5, 0, 0.5], ["Pt", "1g", 0, 0.5, 0.5]], "relaxed_in": "r²SCAN", "starting_structure": "a calculated one from the Alexandria database"}, "ground_state": {"method": "r²SCAN", "program": "dft", "energy_above_hull_meV_per_atom": 55, "magnetic_order": "none"}, "notes_on_the_results": {"notes": ["By Löwdin's projections, Ru's d orbitals hold 7.35 electrons, and dxy + dx²−y² − (dxz + dyz)/2 − dz² is +0.12, with z along the axis of Vzz. These counts move charge from anions to cations, so they compare only between sites with like neighbours, and to about 0.03 electron. A positive imbalance makes Vzz more positive, but uneven p orbitals, which aren't counted, often outweigh it."]}, "run_times": {"this_property": ["r²SCAN single point with electric field gradients, 2 runs (4 atoms): 15 s (6,750 k-points) and 32 s (17,640 k-points) on 16 vCPUs (AMD EPYC).", "r²SCAN single point (4 atoms, 3,456 k-points): 34 s on 4 vCPUs (AMD EPYC).", "Together these used 15 vCPU-minutes."]}}